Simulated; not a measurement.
{"formula": "AgHg2InSe4", "space_group": "Cm", "property": "point defect", "of": {"defect": "In vacancy"}, "method": {"name": "r²SCAN+rVV10 supercell at one k-point, searched from several starting structures in PBEsol, corrected for its size, and set against HSE06's band edges", "program": "VASP 6.6.1, with our DFT code for the band edges and the permittivity, and pydefect 0.10.1 for the correction", "known_error": "This sort of defect wasn't checked systematically, but donors' levels deeper than 0.1 eV were 0.4 eV from measured ones on average, and anion vacancies' 0.6 eV; formation energies were 0.5 eV off for Schottky and Frenkel pairs, nearly all in halides, and a like calculation of neutral oxygen vacancies was 0.8 eV off; those tests had no host whose gap r²SCAN closes."}, "notes": ["Charges from +1 to −3 were calculated, in a supercell of 48 atoms whose images lie 10.3 Å apart. There, at one mean-value k-point, away from Γ, VASP relaxed 34 defect structures with PBEsol, and then, with r²SCAN+rVV10, the best at each charge that the defect held. A relaxation stops, often at its first step in the second functional, once it is predicted to gain under 4 meV more in the first or 8 meV in the second, and that gain is counted. One that runs out of steps may have up to 50 meV left. The size correction (after Kumagai and Oba) uses a static permittivity taken as 16 to 21 by axis. In our DFT code's perturbation theory with r²SCAN a polar vibration is too near zero in frequency to fix the permittivity, and that vibration is taken as real and very soft. That functional gives this crystal next to no gap, so the permittivity is a rough one, from a coarse k-mesh that avoids the points of high symmetry.", "At a charge of −1 or above, the vacancy's holes can bond the anions around it in many ways. So further starting structures brought those anions together, or moved one towards the empty site. The most promising new structures, if any, were also relaxed in r²SCAN+rVV10, and count where it finds them clearly lower. A still lower one isn't ruled out.", "The remaining notes are on the crystal's structure and ground state.", "r²SCAN+rVV10 puts Cu's and Ag's filled d levels too high, so such a compound's gap is typically 0.6 to 1.1 eV too narrow, and can close."], "caution": "Some of these results are doubtful; see the notes after them.", "structure": {"cell": {"a": 15.786, "b": 4.29, "c": 7.438, "beta": 116.58}, "sites": [["Ag", "2a", 0, 0, 0], ["Hg", "2a", 0.2285, 0, 0.8406], ["Hg", "2a", 0.7594, 0, 0.4211], ["In", "2a", 0.4927, 0, 0.4447], ["Se", "2a", 0.0417, 0, 0.6841], ["Se", "2a", 0.3079, 0, 0.2674], ["Se", "2a", 0.57, 0, 0.2079], ["Se", "2a", 0.8151, 0, 0.8065]], "relaxed_in": "r²SCAN+rVV10", "starting_structure": "a calculated one, made by putting other elements into a structure from the Materials Project or the Crystallography Open Database and relaxing it with the learned potential PET-OMat"}, "values": {"host_band_gap_eV": 0.23, "stable_charges": [1, 0], "transition_levels": [{"charges": "+1/0", "above_valence_band_eV": 0.22, "below_conduction_band_eV": 0.01, "kind": "shallow donor"}], "formation_energy_with_fermi_level_at_valence_band_top_eV": {"+1": 1.05, "0": 1.27, "-1": 1.74}, "formation_energy_with_fermi_level_in_mid_gap_eV": 1.17, "growth_for_these_energies": {"favours_the_defect": "most", "chemical_potentials_from_elements_at_0_K_eV": {"In": -1.73}, "in_equilibrium_with": ["the phases into which the crystal would decompose, in its place", "solid AgInSe₂ from the Materials Project", "solid AgSe₂ (structure by analogy)"]}, "opposite_growth": {"chemical_potentials_from_elements_at_0_K_eV": {"In": -1.06}, "in_equilibrium_with": ["the phases into which the crystal would decompose, in its place", "elemental Ag", "solid HgSe from the Materials Project", "solid AgInSe₂ from the Materials Project", "solid HgIn₂Se₄ from the Materials Project"], "adds_to_formation_energy_eV": 0.67}}, "ground_state": {"method": "r²SCAN+rVV10", "program": "our DFT code", "energy_above_hull_meV_per_atom": 29, "magnetic_order": "none"}, "notes_on_the_results": {"notes": ["Aligned by the mean electrostatic potential, HSE06's valence-band top lies 0.30 eV below r²SCAN+rVV10's, and its conduction-band bottom 0.08 eV below r²SCAN+rVV10's, whose gap is 0.00 eV with the supercell's settings. Since its bands meet or nearly do, r²SCAN+rVV10's edges needn't be the same states as HSE06's, so whatever rests on them is rough. Spin–orbit coupling is left out, and may narrow that gap by up to a few tenths of an eV. Unless it is said below, a deep level stays put while those edges move, so its depth changes by that edge's shift.", "The level (+1/0) is shallow: no deeper state of its electron was found by a search that began in PBEsol, and a hydrogen-like model with a calculated band mass of 0.17 free-electron masses binds it by under 0.01 eV.", "At a charge of +1, one Se atom nearby moves 3.0 Å, into the empty site, and then has 3 Se at 2.37 to 2.68 Å.", "At a charge of −1 it or the atoms near it can rearrange, but the best such structure that was found misses being stable by 0.24 eV where it comes nearest: one Se atom nearby moves 1.1 Å towards the site, and then has 1 Se at 2.40 Å, 1 Ag at 2.58 Å and 1 Hg at 2.72 Å, while one other Se atom moves 0.9 Å towards the site.", "These energies put the crystal 29 meV per atom above its competing phases of other formulas, which is within the functional's error, so it is taken as level with them, which narrows the chemical potentials' range or fixes them.", "These numbers aren't settled, and are only for information. With the Fermi level at the valence-band top, the formation energy came out at 1.92 eV at a charge of −2.", "With the Fermi level at the valence-band top, the formation energy is 2.66 eV at a charge of −3. By these runs that charge is never stable, and in a larger cell the defect may not keep it.", "At a charge of +1 it has in effect become Se on In's site beside a vacancy of Se. No barrier to that change was calculated, so a plain vacancy may persist, with other levels. With so narrow a gap in r²SCAN the bands are far from parabolic, so the band mass is rough, and so is a shallow level's depth. Only the nearest neighbours are listed, so longer bonds may be left out."]}, "run_times": {"this_property": ["Our DFT code, r²SCAN single point, 2 runs (8 atoms): 12 s (48 k-points) and 27 s (200 k-points) on 4 vCPUs (AMD EPYC).", "Our DFT code, r²SCAN single point (8 atoms, 432 k-points): 18 s on 16 vCPUs (AMD EPYC).", "Our DFT code, r²SCAN single point with band energies (8 atoms, 192 k-points, bands at 283 k-points): 22 s on 16 vCPUs (AMD EPYC).", "Our DFT code, r²SCAN single point with band energies, 3 runs (8 atoms): from 32 s (192 k-points, bands at 16 k-points) to 34 s (192 k-points, bands at 22 k-points) on 4 vCPUs (AMD EPYC), summing to 99 s.", "Our DFT code, HSE06 single point with band energies, 3 runs (8 atoms, 80 k-points): from 2.2 min (bands at 5 k-points) to 3.9 min (bands at 2 k-points) on 16 vCPUs (AMD EPYC), summing to 9.8 min.", "Our DFT code, HSE06 single point (8 atoms, 80 k-points): 98 s on 16 vCPUs (AMD EPYC).", "Our DFT code, r²SCAN DFPT permittivity and Born charges with their ground state (8 atoms, 45 k-points): 9.8 min on 4 vCPUs (AMD EPYC).", "Our DFT code, r²SCAN DFPT Γ-point phonons with their ground state (8 atoms, 45 k-points): 45 min on 4 vCPUs (Intel Xeon 6975P-C).", "pydefect, finite-size charge corrections, 38 runs: 2 to 4 s each on 4 vCPUs, summing to 89 s.", "Its runs, timed or not, include those on the perfect crystal, and any on an element, but not those behind its hull of competing phases."]}}